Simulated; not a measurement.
{"formula": "SnP2S6", "space_group": "R3", "property": "the band gap in LAK, TASK, mTASK or HLE17, semilocal stand-ins for a hybrid", "method": {"name": "a meta-GGA made for gaps, starting from the crystal as relaxed in r²SCAN+rVV10", "program": "VASP 6.6.1", "settings": {"functional": "mTASK"}, "run_in": "mTASK", "in_general": "Each meta-GGA is self-consistent on the ground state's structure and magnetic order, without spin–orbit coupling. Against measured gaps, our mean signed errors for s–p semiconductors and for insulators over 4.5 eV were: TASK +0.1 and −0.5 eV, mTASK +0.4 and +0.5, LAK −0.2 and −2.4, HLE17 −0.3 and −1.7, and r²SCAN −0.6 and −2.5. All were low for oxides with empty d shells, and TASK averaged −0.7 in oxides and fluorides. VASP gives the levels, and our own scripts find the band edges. Any check in GPAW calls Libxc through a wrapper of our own for LAK and HLE17, and makes some of its PAW files afresh."}, "values": {"band_gap_in_mTASK_in_eV": 2.35, "excess_of_the_least_direct_gap_over_the_band_gap_in_mTASK_in_eV": 0}, "structure": {"cell": {"a": 6.017, "c": 19.484}, "sites": [["Sn", "3a", 0, 0, 0], ["P", "3a", 0, 0, 0.2757], ["P", "3a", 0, 0, 0.3896], ["S", "9b", 0.0122, 0.3393, 0.0845], ["S", "9b", 0.0132, 0.676, 0.9148]], "relaxed_in": "r²SCAN+rVV10", "starting_structure": "a calculated one from the Materials Project"}, "notes_on_the_results": {"notes": ["Band gap in mTASK, by VASP, on the structure that r²SCAN+rVV10 gave: 2.35 eV, direct, at a point near k = (0.67, −0.35, 0.01). Here k is in the reciprocal axes of the conventional cell.", "Band gap in r²SCAN+rVV10 itself, by our DFT code in the ground state: 1.56 eV, indirect, from a point near k = (0.68, −0.34, 0.25) to Γ."]}, "run_times": {"this_calculation": ["VASP, mTASK ground state and band-edge search (9 atoms, 4×4×4 k-mesh): 2.6 min on 16 vCPUs (AMD EPYC)."]}}